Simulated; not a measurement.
{"formula": "SrCaSi", "space_group": "Pnma", "property": "point defect", "of": {"defect": "Eu on Ca's site"}, "method": {"name": "HSE06 supercell at one k-point, with the atoms held where r²SCAN left them after a search in PBEsol, and corrected for its size", "program": "VASP 6.6.1, with our DFT code for the band gap and the permittivities, and pydefect 0.10.1 for the correction", "known_error": "Levels of a 4f shell weren't checked against measurement, but in r²SCAN Eu's lay 1.1 and 2.9 eV nearer the valence band, in two crystals, than an empirical model of spectra puts them."}, "notes": ["Charges from +1 to −1 were calculated, in a supercell of 48 atoms whose images lie 12.2 Å apart. There, at one mean-value k-point, away from Γ, VASP relaxed ten defect structures with PBEsol, and then, with r²SCAN, the best at each charge that the defect held. A relaxation stops, often at its first step in the second functional, once it is predicted to gain under 4 meV more in the first or 8 meV in the second, and that gain is counted. One that runs out of steps may have up to 50 meV left. The size correction (after Kumagai and Oba) uses a static permittivity of 23 to 26 by axis.", "Where Eu has a partly filled d or f shell, its levels are less sure, since its structures and spins come from semilocal functionals, and a hybrid too can misplace such a shell. Spin–orbit coupling is left out, though it is strong in the f shell of Eu.", "Each charge's spin was set by Hund's rule. Only the nearest neighbours are listed, so longer bonds may be left out."], "caution": "Some of these results are doubtful; see the notes after them.", "values": {"host_band_gap_eV": 0.86, "stable_charges": [0], "transition_levels": []}, "structure": {"cell": {"a": 8.098, "b": 4.933, "c": 9.097}, "sites": [["Sr", "4c", 0.0222, 0.25, 0.1794], ["Ca", "4c", 0.1475, 0.25, 0.5744], ["Si", "4c", 0.2681, 0.25, 0.895]], "relaxed_in": "r²SCAN", "starting_structure": "a measured one from the Crystallography Open Database"}, "ground_state": {"method": "r²SCAN", "program": "our DFT code", "energy_above_hull_meV_per_atom": 0, "magnetic_order": "none"}, "notes_on_the_results": {"notes": ["VASP then ran HSE06 on two of the defect's structures and on the perfect cell, with the atoms held. Those are the states that were stable in r²SCAN or might become so, with any other spin that lay lowest in PBEsol but that neither of the two could hold, and the hybrid hasn't tested any other charge. The valence-band top is the perfect cell's highest level, moved by r²SCAN's step from its k-point to the true top, and the gap of 0.9 eV is HSE06's by our DFT code.", "The defect is neutral at every Fermi level, with no level found in the gap. No positive state was found to be stable in the gap. No negative state was found to be stable in the gap.", "Counting from the valence-band top, the study from r²SCAN's energies, in the same gap, has (+1/0) at 0.20 eV.", "At a charge of 0, with seven unpaired electrons and 99% of the atoms' spin on one Eu, it has 4 Si at 3.05 to 3.08 Å, 2 Sr at 3.61 Å and 2 Ca at 3.71 Å, where Ca had 4 Si at 3.04 to 3.09 Å, 2 Sr at 3.60 Å and 2 Ca at 3.69 Å.", "In HSE06 some of the charge is in a band at a charge of +1, so that state is left out.", "These further numbers aren't settled. A state at a charge of +1 isn't counted, since some of the charge is in a band. If it is counted, then by HSE06's own states, at +1 and 0, (+1/0) lies 0.02 eV above the valence-band top. The energy of so spread a hole depends on the cell. At its one k-point, the perfect crystal's highest filled level lies 0.05 eV below the valence-band top, and the hole gains up to 0.09 eV by exchange with itself.", "The remaining notes are on the crystal's structure and ground state.", "At its size, the gap in r²SCAN is typically 20 to 40% too narrow, by our tests, and can be under half the real one."]}, "run_times": {"this_property": ["Our DFT code, r²SCAN single point (12 atoms, 45 k-points): 8 s on 4 vCPUs (AMD EPYC).", "Our DFT code, HSE06 single point with band energies (12 atoms, 54 k-points, bands at 3 k-points): 2.5 min on 16 vCPUs (AMD EPYC).", "Our DFT code, r²SCAN single point with band energies (12 atoms, 54 k-points, bands at 4 k-points): 9 s on 4 vCPUs (AMD EPYC).", "Our DFT code, r²SCAN DFPT Γ-point phonons, permittivity and Born charges with their ground state (12 atoms, 108 k-points, 500-point k-mesh for the density and further k-points of its own for the field's response): 2.3 min on 16 vCPUs (AMD EPYC).", "pydefect, finite-size charge corrections, 10 runs: 2 to 3 s each on 4 vCPUs (AMD EPYC), summing to 21 s.", "Its runs, timed or not, include those on the perfect crystal, and the semilocal search for the defect's structures."]}}